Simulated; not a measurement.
{"formula": "Ba2NiAs3", "space_group": "Fmmm", "property": "band gap", "method": {"name": "HSE06, without phonons or spin–orbit coupling", "program": "dft", "known_error": "In our tests HSE06 closed several narrow gaps, of up to 0.3 eV, and an optical one of 0.75 eV. A zero can also be false where the real crystal has a lower symmetry."}, "values": {"band_gap_eV": 0.0}, "structure": {"cell": {"a": 9.25, "b": 9.3, "c": 14.679}, "sites": [["Ba", "8f", 0.25, 0.25, 0.25], ["Ba", "8h", 0, 0.2221, 0], ["Ni", "8i", 0, 0, 0.3312], ["As", "8i", 0, 0, 0.1777], ["As", "16n", 0.2058, 0, 0.4166]], "relaxed_in": "r²SCAN+rVV10", "starting_structure": "a calculated one from the Alexandria database"}, "ground_state": {"method": "r²SCAN+rVV10", "program": "dft", "energy_above_hull_meV_per_atom": 114, "band_gap_eV": 0.0, "magnetic_order": "none"}, "run_times": {"this_property": ["HSE06 single point with band energies (12 atoms, 45 k-points, bands at 9 k-points): 20 s on 16 vCPUs (AMD EPYC)."]}}